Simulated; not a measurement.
{"formula": "Ba2FeUS5", "space_group": "Cmc2_1", "property": "altermagnetism and spin splitting", "method": {"name": "r²SCAN+rVV10", "program": "dft", "known_error": "Its classing of a given order agreed with a second analysis for all 137 antiferromagnets in our tests, so it is as sure as the calculated order and structure."}, "notes": ["These values belong to the calculated collinear order, which may well not be the real one, and another order would have others.", "The values leave out spin–orbit coupling.", "The remaining notes are on the crystal's structure and ground state.", "A partly filled 5f shell has several states in r²SCAN, and a calculation can end in one that is up to 0.1 eV per atom above the lowest, with another gap and another ranking of the magnetic orders.", "The moments on uranium are the spins alone, without the orbital moment, which opposes the spin and is usually as large or larger. The real moments on uranium, and their order, may be quite different, or they may vanish.", "r²SCAN puts the filled 5f levels of uranium too high and the empty ones too low, so the real gap may be much wider than r²SCAN's.", "r²SCAN+rVV10 can choose the wrong magnetic order, or give one to a crystal that really has none."], "caution": "The crystal's structure or ground state is in some doubt; see the notes after the results.", "structure": {"cell": {"a": 4.152, "b": 17.504, "c": 12.758}, "sites": [["Ba", "4a", 0, 0.1167, 0], ["Ba", "4a", 0, 0.1249, 0.3591], ["Fe", "4a", 0, 0.445, 0.2548], ["U", "4a", 0, 0.1936, 0.6698], ["S", "4a", 0, 0.0391, 0.6682], ["S", "4a", 0, 0.3007, 0.0289], ["S", "4a", 0, 0.3131, 0.312], ["S", "4a", 0, 0.3442, 0.6781], ["S", "4a", 0, 0.5003, 0.4127]], "relaxed_in": "r²SCAN+rVV10", "starting_structure": "a calculated one from the Alexandria database"}, "values": {"is_altermagnet": false, "largest_spin_moment_within_a_sphere_μB": 3.21, "best_other_order_less_best_altermagnet_meV_per_magnetic_atom": -5.0}, "ground_state": {"method": "r²SCAN+rVV10", "program": "dft", "energy_above_hull_meV_per_atom": 16, "magnetic_order": "antiferromagnetic"}, "notes_on_the_results": {"notes": ["In the calculated order, spins are opposed in half of the Fe–U pairs at 3.37 Å and in all of the Fe–Fe pairs at 4.15 Å. The real crystal's pattern can be another.", "It isn't an altermagnet, since a translation takes one spin's atoms to the other's, which makes the two spins' bands the same at every k-point. Of the orders that were searched, the best altermagnet lies 5 meV per Fe or U atom higher.", "The remaining notes are on the crystal's structure and ground state.", "In its magnetic order, a distortion strains the crystal by up to 0.2% and shifts atoms by up to 0.03 Å, which is averaged out in the structure that is given.", "The ground state's band edges weren't searched for again with spin–orbit coupling, so its gap with that may be too wide."]}}